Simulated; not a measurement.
{"material": "amorphous B₀.₇La₀.₃O₁.₅ on monolayer WSe₂", "family": "amorphous insulators on monolayer channels", "design": {"channel": "WSe2", "host": "B", "guest": "La", "share": 0.3, "nitrogen": 0}, "what": "one periodic stack of amorphous B₀.₇La₀.₃O₁.₅ and monolayer WSe₂, with two interfaces", "formula": "La16W12B38H8O85Se24", "method": "A stack is periodic, with one perfect trigonal prismatic sheet of 12 formula units between the two faces of a film of the insulator. The film was melted and quenched alone by the learned potential PET-MAD, with every mass set to 25 u, and four hydrogens on each face, which extra anions balance (two H₂O in an oxide). Restraints kept it within 21 Å, the anions apart, and each hydrogen on an anion near its face. That potential, with D3's dispersion, laid the sheet on the film and set the stack's height. Then r²SCAN+rVV10 relaxed its atoms for up to about eight steps at Γ, and r²SCAN at one other k-point lined up the sheet and the film's middle by the potentials at their atoms. The insulator's edges are medians over 6 cells of the glass alone, which PET-MAD quenched and r²SCAN relaxed. They are from PBE0 with 1/ε∞ of exact exchange, in one snapshot of PET-MAD's zero-point and 300 K vibrations. The sheet is cut from the 2H crystal, as r²SCAN+rVV10 relaxes that. Its edges are the free sheet's in HSE06, each moved as spin–orbit coupling moves r²SCAN's. The code is our DFT code, but for the crystal, the spin–orbit shifts and the glass's ε∞, which are VASP's.", "check_against_measurements": {"summary": "This method failed its check, against 20 barriers for holes by photoemission on MoS₂ and WS₂ of one or more layers. A change of insulator was 1.31 eV off (root mean square), where 0.5 was allowed and predicting no change gives 1.28. The values were 1.0 eV off, and the worst, one each of TiO₂ and ZnO, 2.5 eV. Three changes of channel on silica were 0.95 eV off, against 0.57. Six conduction edges by internal photoemission were from 0.4 eV too low to 1.4 eV too high. These figures are from before hydrogen was tethered to the anions in the melt. The channel's gap, which the barrier for electrons subtracts, is unchecked, as are the density, the permittivity and the bonds.", "properties": {}}, "caveats": ["The barriers rest on the dipoles of the film's faces, which the potential and the assumed amount of hydrogen set, and the standard errors leave that out. The potential feels no long-range field, and nothing keeps a film unpolarised. So a stack's barriers are for the film's middle, between faces whose own can differ by 2 eV. An insulator that is grown on a sheet may meet it quite differently, and its screening of the sheet's gap isn't included.", "A stack has a gap if r²SCAN gives it over 0.3 eV at its one k-point. The others are averaged in, and the mean is unsound if they are the majority.", "By our own rule, a cell is partly crystallised if its cations' strongest Bragg peak is over half a perfect crystal's. Glassy ones have 0.15 to 0.4 of it, and some lie between.", "The hybrid's gaps of these glasses can miss those of real films by about 2 eV either way. Silica's is 9.9 eV against a measured 8.9 (Afanas'ev and Stesmans, 2000).", "The quick quench leaves defects in some films, such as molecules of water, or silicon with under four anions."], "this_stack": {"electron_barrier_ev": 2.561, "hole_barrier_ev": 3.271, "r2scan_gap_at_one_k_point_ev": 2.307}, "mean_of_all_stacks": {"electron_barrier_ev": 2.69, "hole_barrier_ev": 3.142, "percent_with_a_gap": 100.0}, "partly_crystallised": false, "strongest_bragg_peak_of_the_cations": 0.148, "closest_pair_across_without_hydrogen": {"atoms": "Se–O", "angstrom": 3.14}, "hydrogens_on_no_anion": 0, "oxygens_with_two_or_more_hydrogens": 2, "quench_ps": 15.0, "structure_from_learned_potential": {"lattice_angstrom": [[11.424, 0.0, 0.0], [-5.712, 9.894, 0.0], [0.0, 0.0, 26.611]], "sites_fractional": [["W", 0.1711, 0.665, 0.0582], ["Se", 0.838, 0.3317, 0.9964], ["Se", 0.8378, 0.3322, 0.1215], ["W", 0.3381, 0.9984, 0.0582], ["Se", 0.0043, 0.6645, 0.9957], ["Se", 0.0054, 0.6663, 0.1208], ["W", 0.1706, 0.1647, 0.0587], ["Se", 0.8377, 0.8318, 0.9958], ["Se", 0.8386, 0.8314, 0.1203], ["W", 0.3388, 0.4996, 0.059], ["Se", 0.0045, 0.1653, 0.9965], ["Se", 0.0043, 0.165, 0.1212], ["W", 0.5054, 0.8319, 0.0581], ["Se", 0.1714, 0.4977, 0.9964], ["Se", 0.1713, 0.4992, 0.1212], ["W", 0.5064, 0.3321, 0.0592], ["Se", 0.1714, 0.9991, 0.9958], ["Se", 0.1709, 0.9982, 0.1204], ["W", 0.6713, 0.6648, 0.0585], ["Se", 0.3399, 0.3321, 0.9976], ["Se", 0.3379, 0.3318, 0.1212], ["W", 0.8375, 0.9984, 0.0586], ["Se", 0.5047, 0.6646, 0.9959], ["Se", 0.5054, 0.6661, 0.1212], ["W", 0.6713, 0.1651, 0.0589], ["Se", 0.3382, 0.8317, 0.9956], ["Se", 0.3388, 0.8314, 0.1198], ["W", 0.838, 0.4987, 0.0588], ["Se", 0.5055, 0.1657, 0.9962], ["Se", 0.5039, 0.1638, 0.1215], ["W", 0.0046, 0.8315, 0.058], ["Se", 0.6715, 0.4981, 0.9961], ["Se", 0.672, 0.4993, 0.1216], ["W", 0.0042, 0.3318, 0.0589], ["Se", 0.6719, 0.9993, 0.9959], ["Se", 0.6707, 0.9979, 0.1212], ["O", 0.9039, 0.4983, 0.3909], ["O", 0.2159, 0.8456, 0.5381], ["B", 0.5278, 0.7933, 0.7949], ["B", 0.1658, 0.7586, 0.7858], ["O", 0.1582, 0.0736, 0.7641], ["B", 0.0117, 0.8101, 0.2942], ["O", 0.8624, 0.3917, 0.5415], ["La", 0.0314, 0.4473, 0.6251], ["O", 0.8681, 0.2188, 0.4899], ["O", 0.0443, 0.7073, 0.7607], ["La", 0.1068, 0.3085, 0.4673], ["B", 0.658, 0.7812, 0.5006], ["B", 0.7743, 0.2675, 0.7793], ["O", 0.7074, 0.16, 0.6095], ["B", 0.3987, 0.7406, 0.2631], ["La", 0.0635, 0.1049, 0.6821], ["O", 0.4191, 0.8079, 0.5793], ["O", 0.4097, 0.0701, 0.5243], ["O", 0.8533, 0.0083, 0.7276], ["O", 0.0065, 0.8852, 0.6834], ["O", 0.0097, 0.5497, 0.2431], ["La", 0.7031, 0.9075, 0.3212], ["O", 0.3259, 0.4182, 0.4164], ["O", 0.7271, 0.3436, 0.3068], ["O", 0.801, 0.8702, 0.2367], ["B", 0.1009, 0.2605, 0.3415], ["O", 0.2067, 0.7267, 0.6144], ["B", 0.9318, 0.0663, 0.397], ["O", 0.1866, 0.2142, 0.5256], ["O", 0.3405, 0.6848, 0.3814], ["O", 0.9895, 0.712, 0.3262], ["O", 0.1079, 0.494, 0.5256], ["B", 0.7959, 0.084, 0.7294], ["B", 0.7999, 0.2703, 0.5132], ["B", 0.5274, 0.5756, 0.5521], ["O", 0.1836, 0.3175, 0.8976], ["O", 0.549, 0.4904, 0.5821], ["O", 0.7944, 0.029, 0.3959], ["B", 0.3916, 0.3503, 0.4017], ["O", 0.0939, 0.9489, 0.3027], ["O", 0.0485, 0.5363, 0.7097], ["O", 0.1016, 0.5111, 0.4245], ["O", 0.3998, 0.8141, 0.6694], ["B", 0.3401, 0.9324, 0.5134], ["O", 0.5289, 0.912, 0.3741], ["La", 0.7149, 0.4997, 0.514], ["O", 0.1541, 0.389, 0.3264], ["O", 0.724, 0.6656, 0.281], ["O", 0.2592, 0.8881, 0.7819], ["O", 0.7701, 0.7189, 0.676], ["O", 0.3611, 0.0889, 0.6646], ["O", 0.3828, 0.8794, 0.4772], ["O", 0.8312, 0.1884, 0.7636], ["O", 0.2243, 0.8704, 0.2192], ["La", 0.3329, 0.6538, 0.4787], ["B", 0.4018, 0.203, 0.6903], ["O", 0.794, 0.3692, 0.6527], ["B", 0.9054, 0.7606, 0.6825], ["O", 0.9846, 0.0603, 0.4479], ["B", 0.3024, 0.6563, 0.822], ["B", 0.3589, 0.9898, 0.3311], ["O", 0.0593, 0.208, 0.8278], ["O", 0.6273, 0.4248, 0.7519], ["B", 0.5541, 0.84, 0.5742], ["B", 0.3973, 0.8184, 0.369], ["La", 0.3975, 0.538, 0.3306], ["B", 0.4143, 0.152, 0.4085], ["O", 0.1352, 0.097, 0.6013], ["O", 0.9188, 0.1981, 0.6453], ["La", 0.6396, 0.0139, 0.4522], ["O", 0.6264, 0.6891, 0.3704], ["O", 0.3878, 0.092, 0.3626], ["B", 0.3402, 0.9148, 0.2462], ["O", 0.6932, 0.5963, 0.4366], ["B", 0.5224, 0.187, 0.4935], ["B", 0.9157, 0.981, 0.4889], ["O", 0.6357, 0.8511, 0.6105], ["La", 0.1065, 0.5825, 0.3349], ["O", 0.9528, 0.9813, 0.3593], ["O", 0.1833, 0.6611, 0.8124], ["O", 0.7074, 0.0732, 0.6894], ["B", 0.0967, 0.1063, 0.5538], ["O", 0.612, 0.3051, 0.5982], ["O", 0.286, 0.5314, 0.819], ["B", 0.8184, 0.7616, 0.253], ["O", 0.9483, 0.7803, 0.2462], ["O", 0.4224, 0.7726, 0.8277], ["La", 0.4395, 0.985, 0.7285], ["O", 0.3518, 0.2235, 0.4213], ["O", 0.5754, 0.7195, 0.4539], ["La", 0.7366, 0.5387, 0.3507], ["O", 0.1328, 0.1706, 0.3174], ["La", 0.3783, 0.2394, 0.5797], ["O", 0.0179, 0.2124, 0.3832], ["B", 0.6326, 0.6674, 0.4205], ["O", 0.409, 0.5551, 0.5351], ["B", 0.7306, 0.236, 0.3001], ["O", 0.6548, 0.679, 0.533], ["La", 0.0636, 0.4128, 0.7815], ["B", 0.5757, 0.2923, 0.7559], ["B", 0.9846, 0.516, 0.4308], ["O", 0.4394, 0.2035, 0.7426], ["B", 0.7835, 0.1434, 0.6465], ["O", 0.2952, 0.2719, 0.8293], ["B", 0.2878, 0.4566, 0.6859], ["O", 0.419, 0.8582, 0.2395], ["O", 0.9544, 0.5505, 0.4769], ["O", 0.5621, 0.698, 0.7852], ["O", 0.2163, 0.3669, 0.7265], ["O", 0.4871, 0.402, 0.3639], ["B", 0.0074, 0.6277, 0.7185], ["O", 0.3759, 0.0165, 0.2811], ["O", 0.5098, 0.7396, 0.281], ["O", 0.7368, 0.1301, 0.2936], ["O", 0.5192, 0.3058, 0.5031], ["O", 0.9729, 0.0063, 0.5355], ["B", 0.1496, 0.7381, 0.5697], ["O", 0.6379, 0.2176, 0.7671], ["La", 0.6171, 0.7956, 0.6934], ["B", 0.9993, 0.5191, 0.5234], ["O", 0.7872, 0.8811, 0.4817], ["B", 0.1873, 0.264, 0.8518], ["O", 0.2203, 0.4394, 0.6424], ["O", 0.924, 0.6442, 0.6848], ["O", 0.2751, 0.6337, 0.2728], ["O", 0.0203, 0.6281, 0.5612], ["O", 0.6599, 0.2031, 0.5052], ["O", 0.5868, 0.8476, 0.5228], ["La", 0.6668, 0.4854, 0.662], ["O", 0.3075, 0.8556, 0.3475], ["B", 0.0623, 0.0344, 0.3276], ["O", 0.5766, 0.9061, 0.7654], ["B", 0.347, 0.786, 0.6233], ["O", 0.8536, 0.381, 0.8025], ["O", 0.4202, 0.557, 0.6958], ["O", 0.4206, 0.3199, 0.6707], ["La", 0.429, 0.4606, 0.7753], ["B", 0.7031, 0.2775, 0.6189], ["O", 0.5037, 0.1426, 0.44], ["H", 0.873, 0.9307, 0.2146], ["H", 0.1779, 0.9191, 0.2275], ["H", 0.9734, 0.609, 0.2365], ["H", 0.0961, 0.5907, 0.226], ["H", 0.2711, 0.3619, 0.9133], ["H", 0.0449, 0.1377, 0.804], ["H", 0.1671, 0.9932, 0.7678], ["H", 0.2248, 0.1432, 0.7873]]}, "structure_after_r2scan": {"lattice_angstrom": [[11.424, 0.0, 0.0], [-5.712, 9.894, 0.0], [0.0, 0.0, 26.611]], "sites_fractional": [["W", 0.1805, 0.6551, 0.0619], ["Se", 0.8471, 0.3215, 0.9995], ["Se", 0.8472, 0.3219, 0.1251], ["W", 0.3472, 0.9886, 0.062], ["Se", 0.0138, 0.6546, 0.999], ["Se", 0.0143, 0.6561, 0.1244], ["W", 0.1797, 0.1553, 0.0618], ["Se", 0.8466, 0.8216, 0.9992], ["Se", 0.8482, 0.8218, 0.1239], ["W", 0.3474, 0.4892, 0.0624], ["Se", 0.013, 0.1551, 0.9992], ["Se", 0.0136, 0.1549, 0.125], ["W", 0.5142, 0.8217, 0.0619], ["Se", 0.1804, 0.4884, 0.9995], ["Se", 0.1802, 0.4888, 0.1251], ["W", 0.5149, 0.3218, 0.0627], ["Se", 0.1811, 0.9893, 0.9989], ["Se", 0.1799, 0.9892, 0.1241], ["W", 0.6799, 0.6544, 0.0621], ["Se", 0.3489, 0.3225, 0.0002], ["Se", 0.3468, 0.3216, 0.1249], ["W", 0.8471, 0.9889, 0.062], ["Se", 0.5137, 0.6546, 0.9993], ["Se", 0.5142, 0.6556, 0.1252], ["W", 0.6804, 0.1549, 0.0624], ["Se", 0.3474, 0.8219, 0.9991], ["Se", 0.3475, 0.8214, 0.1242], ["W", 0.8473, 0.4885, 0.0622], ["Se", 0.5144, 0.1555, 0.9996], ["Se", 0.5134, 0.154, 0.1254], ["W", 0.0146, 0.822, 0.0614], ["Se", 0.6804, 0.4879, 0.9995], ["Se", 0.6813, 0.4889, 0.1254], ["W", 0.0137, 0.3216, 0.0623], ["Se", 0.6806, 0.9889, 0.9993], ["Se", 0.6803, 0.9879, 0.1251], ["O", 0.9037, 0.4908, 0.3891], ["O", 0.2214, 0.8554, 0.5362], ["B", 0.5272, 0.801, 0.7884], ["B", 0.1449, 0.7527, 0.7845], ["O", 0.1527, 0.0769, 0.7635], ["B", 0.9953, 0.7997, 0.2937], ["O", 0.8661, 0.4006, 0.5412], ["La", 0.0356, 0.4502, 0.6226], ["O", 0.8659, 0.2234, 0.4904], ["O", 0.0227, 0.6941, 0.7594], ["La", 0.1052, 0.3138, 0.466], ["B", 0.661, 0.7889, 0.4987], ["B", 0.7691, 0.2618, 0.778], ["O", 0.7109, 0.1653, 0.6041], ["B", 0.4046, 0.7526, 0.2644], ["La", 0.0588, 0.1029, 0.6799], ["O", 0.4249, 0.8241, 0.578], ["O", 0.4135, 0.0805, 0.5216], ["O", 0.8478, 0.0071, 0.7222], ["O", 0.0039, 0.8831, 0.6817], ["O", 0.0014, 0.5468, 0.2471], ["La", 0.7029, 0.9189, 0.3217], ["O", 0.332, 0.4425, 0.4221], ["O", 0.7025, 0.3253, 0.3099], ["O", 0.7809, 0.8395, 0.2427], ["B", 0.1075, 0.2642, 0.3385], ["O", 0.2105, 0.7343, 0.6122], ["B", 0.9344, 0.0753, 0.3953], ["O", 0.1839, 0.2237, 0.5261], ["O", 0.3496, 0.6942, 0.3801], ["O", 0.9864, 0.7148, 0.3295], ["O", 0.1107, 0.5001, 0.5239], ["B", 0.7888, 0.0821, 0.7254], ["B", 0.8014, 0.2818, 0.5118], ["B", 0.5375, 0.5885, 0.5531], ["O", 0.186, 0.3198, 0.8985], ["O", 0.5599, 0.5031, 0.583], ["O", 0.7985, 0.0454, 0.3953], ["B", 0.3875, 0.3653, 0.4074], ["O", 0.0694, 0.9413, 0.2956], ["O", 0.0471, 0.5357, 0.7076], ["O", 0.1065, 0.5183, 0.4233], ["O", 0.4003, 0.8163, 0.6686], ["B", 0.3447, 0.9414, 0.5111], ["O", 0.5288, 0.9258, 0.3735], ["La", 0.7173, 0.5047, 0.5137], ["O", 0.1689, 0.3948, 0.3249], ["O", 0.6931, 0.6165, 0.2768], ["O", 0.2329, 0.8839, 0.7804], ["O", 0.7669, 0.7152, 0.6743], ["O", 0.3634, 0.0827, 0.6645], ["O", 0.3883, 0.8877, 0.4754], ["O", 0.8273, 0.1858, 0.7604], ["O", 0.2238, 0.8705, 0.224], ["La", 0.3408, 0.6583, 0.4776], ["B", 0.3998, 0.1966, 0.6896], ["O", 0.7956, 0.37, 0.6502], ["B", 0.9029, 0.7582, 0.6797], ["O", 0.9876, 0.0677, 0.446], ["B", 0.2943, 0.662, 0.8162], ["B", 0.3398, 0.9908, 0.3361], ["O", 0.0586, 0.2114, 0.8285], ["O", 0.6213, 0.4186, 0.7524], ["B", 0.5575, 0.8508, 0.5716], ["B", 0.398, 0.8276, 0.3697], ["La", 0.4088, 0.5478, 0.329], ["B", 0.3917, 0.1584, 0.4103], ["O", 0.1376, 0.0984, 0.5995], ["O", 0.9196, 0.2001, 0.6415], ["La", 0.6418, 0.0277, 0.4521], ["O", 0.6403, 0.7002, 0.369], ["O", 0.3424, 0.0829, 0.368], ["B", 0.3395, 0.923, 0.2517], ["O", 0.7015, 0.6035, 0.4361], ["B", 0.5179, 0.2003, 0.4901], ["B", 0.9177, 0.9884, 0.4869], ["O", 0.6421, 0.8637, 0.6072], ["La", 0.1134, 0.5912, 0.335], ["O", 0.9476, 0.9853, 0.3575], ["O", 0.1704, 0.6595, 0.8104], ["O", 0.7059, 0.0776, 0.6846], ["B", 0.0973, 0.1106, 0.5526], ["O", 0.6134, 0.3101, 0.5962], ["O", 0.2842, 0.5398, 0.8175], ["B", 0.7912, 0.7237, 0.2546], ["O", 0.9239, 0.7467, 0.248], ["O", 0.4109, 0.7845, 0.8137], ["La", 0.4247, 0.9741, 0.732], ["O", 0.3333, 0.2336, 0.4248], ["O", 0.5804, 0.7239, 0.4522], ["La", 0.7321, 0.5276, 0.3521], ["O", 0.1264, 0.1682, 0.3123], ["La", 0.3792, 0.2484, 0.5788], ["O", 0.026, 0.2195, 0.3808], ["B", 0.6426, 0.6757, 0.4192], ["O", 0.418, 0.5701, 0.5383], ["B", 0.7224, 0.2296, 0.2989], ["O", 0.6625, 0.6896, 0.5318], ["La", 0.0589, 0.4115, 0.7805], ["B", 0.5692, 0.2858, 0.7564], ["B", 0.9861, 0.517, 0.4292], ["O", 0.4336, 0.1975, 0.7425], ["B", 0.7838, 0.1459, 0.6421], ["O", 0.295, 0.2785, 0.8282], ["B", 0.2876, 0.4538, 0.6846], ["O", 0.4278, 0.8768, 0.2463], ["O", 0.9543, 0.5528, 0.4747], ["O", 0.5589, 0.7034, 0.7826], ["O", 0.2148, 0.3687, 0.7261], ["O", 0.4845, 0.4099, 0.3701], ["B", 0.9993, 0.6221, 0.7157], ["O", 0.3657, 0.0228, 0.2867], ["O", 0.5156, 0.7466, 0.2798], ["O", 0.7438, 0.1343, 0.2886], ["O", 0.5136, 0.3177, 0.5018], ["O", 0.9753, 0.0095, 0.5334], ["B", 0.1544, 0.7469, 0.5675], ["O", 0.6314, 0.2108, 0.7674], ["La", 0.6158, 0.7969, 0.6886], ["B", 0.0031, 0.5273, 0.5217], ["O", 0.7879, 0.8926, 0.4795], ["B", 0.1874, 0.2686, 0.852], ["O", 0.2201, 0.4332, 0.6408], ["O", 0.9226, 0.6419, 0.6798], ["O", 0.2806, 0.6454, 0.2729], ["O", 0.0254, 0.6371, 0.5583], ["O", 0.6645, 0.2276, 0.4989], ["O", 0.5864, 0.8531, 0.52], ["La", 0.6651, 0.4809, 0.6627], ["O", 0.3004, 0.8583, 0.3515], ["B", 0.0514, 0.0325, 0.3232], ["O", 0.5883, 0.9171, 0.7604], ["B", 0.3504, 0.7954, 0.6219], ["O", 0.8484, 0.3744, 0.8021], ["O", 0.4214, 0.5529, 0.6939], ["O", 0.4178, 0.3134, 0.6699], ["La", 0.4292, 0.4654, 0.7752], ["B", 0.7051, 0.2808, 0.6156], ["O", 0.4944, 0.158, 0.437], ["H", 0.8582, 0.9009, 0.2227], ["H", 0.1753, 0.9182, 0.2305], ["H", 0.9643, 0.6058, 0.2396], ["H", 0.0804, 0.5783, 0.2258], ["H", 0.2755, 0.367, 0.9126], ["H", 0.0451, 0.1397, 0.8055], ["H", 0.1602, 0.9956, 0.7683], ["H", 0.2214, 0.1478, 0.7857]]}, "definitions": "The barrier for holes is the channel's valence edge less the insulator's, and that for electrons is the insulator's conduction edge less the channel's. By our own rule, the glass's valence edge passes over one filled level for every 20 anions, which in oxides usually puts it 0.2 to 0.7 eV under the highest, and with nitrogen can put it further. Its conduction edge passes over up to as many empty levels that are spread over fewer than ten atoms.", "run_times": ["r²SCAN and HSE06 on the channel in our DFT code, 2 runs (3 to 12 atoms): 24 to 45 s each on 16 vCPUs (AMD EPYC, Intel Xeon).", "melt, quench and vibrations of the glass with PET-MAD, 6 runs (115 atoms): 2,564 to 2,788 s each on 4 vCPUs (AMD EPYC).", "r²SCAN relaxation of the glass in our DFT code, 6 runs (115 atoms): 233 to 749 s each on 16 vCPUs (AMD EPYC).", "levels of the glass in our DFT code, once with HSE06 and twice with dielectric-dependent PBE0, 6 runs (115 atoms): 263 to 948 s each on 16 vCPUs (AMD EPYC, Intel Xeon).", "melt and quench of the film with PET-MAD, 16 runs (147 atoms): 2,411 to 3,089 s each on 4 vCPUs (AMD EPYC).", "relaxation of the sheet on the film with PET-MAD and D3, 16 runs (183 atoms): 415 to 739 s each on 4 vCPUs (AMD EPYC).", "r²SCAN+rVV10 relaxation of the stack in our DFT code, 16 runs (183 atoms): 76 to 324 s each on 16 vCPUs (AMD EPYC, Intel Xeon)."]}